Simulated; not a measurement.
{"formula": "Ca4NiO6", "space_group": "R-3c", "property": "electric field gradients and quadrupole couplings", "method": {"name": "r²SCAN+U (U = 2.4 eV on Ni)", "program": "our DFT code", "known_error": "In our tests on 74 crystals, none a known magnet or with a U, 83 quadrupole couplings lay typically 10% from the measured ones, but small ones can be far off, and in four salts with nearly degenerate d orbitals Fe's Mössbauer splittings were mostly 1.6 to 3 times too large."}, "notes": ["The gradients are for atoms at rest. Vzz is the tensor's principal value of largest size. A coupling is the size of eQVzz/h, for the isotope's tabulated quadrupole moment Q (Stone, IAEA, INDC(NDS)-0833, 2021). A site's number counts its element's sites in the structure's order.", "The gradient at Ni is less sure than the known error says. In our repeats of gradients over 0.3 × 10²¹ V/m² that passed our other checks, our DFT code's and VASP's sizes differed by over a quarter at 17 of 48 sites of Ni and 12 of 44 of Ir, against 4% of all others.", "The remaining notes are on the crystal's structure and ground state.", "In a compound of low-spin Fe, Co or Ni without moments, the gap in r²SCAN+U can be too wide as well as too narrow."], "values": {"sites": {"Ca1": {"Vzz_1e21_V_per_m2": -7.09, "asymmetry": 0.0, "isotope": "43Ca", "quadrupole_coupling_size_MHz": 7.0, "highest_NQR_line_MHz": 1.5}, "Ca2": {"Vzz_1e21_V_per_m2": -3.75, "asymmetry": 0.01, "isotope": "43Ca", "quadrupole_coupling_size_MHz": 3.7, "highest_NQR_line_MHz": 0.792}, "Ni": {"Vzz_1e21_V_per_m2": 0.21, "asymmetry": 0.0, "isotope": "61Ni", "quadrupole_coupling_size_MHz": 0.822, "highest_NQR_line_MHz": 0.411}, "O": {"Vzz_1e21_V_per_m2": 12.1, "asymmetry": 0.15, "Vzz_axis": "towards a neighbouring Ni", "isotope": "17O", "quadrupole_coupling_size_MHz": 7.51, "highest_NQR_line_MHz": 2.24}}}, "structure": {"cell": {"a": 9.093, "c": 11.076}, "sites": [["Ca", "6a", 0, 0, 0.25], ["Ca", "18e", 0.3714, 0, 0.25], ["Ni", "6b", 0, 0, 0], ["O", "36f", 0.0296, 0.1847, 0.4005]], "relaxed_in": "r²SCAN+U (U = 2.4 eV on Ni)", "starting_structure": "a guess, made by putting other elements into another crystal's structure, and relaxing or resizing it with learned potentials"}, "ground_state": {"method": "r²SCAN+U", "program": "our DFT code", "energy_above_hull_meV_per_atom": 4, "magnetic_order": "none"}, "notes_on_the_results": {"notes": ["By Löwdin's projections, O's p orbital along the axis of Vzz holds 1.47 electrons, and the two across it 1.76 each on average. These counts move charge from anions to cations, so they compare only between sites with like neighbours, and to about 0.03 electron. They can explain a change of tens of percent in a gradient, but no smaller one."]}, "run_times": {"this_property": ["Our DFT code, r²SCAN+U single point with electric field gradients (22 atoms, 128 k-points): 10 s on 4 vCPUs (AMD EPYC).", "Our DFT code, r²SCAN+U single point (22 atoms, 128 k-points): 13 s on 4 vCPUs (AMD EPYC).", "Together these used 92 vCPU-seconds."]}}